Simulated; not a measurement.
{"formula": "Sr2Al6O11", "space_group": "Pnnm", "property": "point defect", "of": {"defect": "Er on Sr's site", "site": ["Sr", "4g", 0.0392, 0.1545, 0]}, "method": {"name": "r²SCAN supercell at one k-point, searched from several starting structures in PBEsol, corrected for its size, and set against HSE06's band edges, with the energies of the states that are stable or nearly so from a larger supercell of 304 atoms, with the 4f electrons of Er held in the core, as many as Er³⁺ has", "program": "VASP 6.6.1, with our DFT code for the band edges and the permittivity, and pydefect 0.10.1 for the correction", "known_error": "This sort of defect wasn't checked systematically, but donors' levels deeper than 0.1 eV were 0.4 eV from measured ones on average, and anion vacancies' 0.6 eV; any level at which the 4f shell of Er gains or loses an electron is missing, and so is any charge that needs one; formation energies were 0.5 eV off for Schottky and Frenkel pairs, nearly all in halides, and a like calculation of neutral oxygen vacancies was 0.8 eV off; those tests had no larger supercell."}, "notes": ["The 4f electrons of Er are held in the core, so any band edge, level or trapping that they would bring is left out.", "Only the nearest neighbours are listed, so longer bonds may be left out. An element's sites are numbered in the order in which the structure lists them. HSE06 often makes so wide a gap too narrow, by a few tenths of an eV or, in the widest, by over 2 eV, so levels may lie further from one edge or both than is given, and one just inside the true gap may be missed. The edges' error also passes into the formation energies of charged states, and of those with a shallow or localised carrier.", "The remaining notes are on the crystal's structure and ground state.", "The gap in r²SCAN is typically 20 to 30% too narrow, by our tests."], "caution": "Some of these results are doubtful; see the notes after them.", "values": {"host_band_gap_eV": 5.93, "stable_charges": [1, 0], "further_charges_may_be_stable": true, "transition_levels": [{"charges": "+1/0", "above_valence_band_eV": null, "below_conduction_band_eV": null}], "formation_energy_with_fermi_level_at_valence_band_top_eV": {"+1": -2.63, "0": null, "-1": 8.68}, "formation_energy_with_fermi_level_in_mid_gap_eV": 0.34, "growth_for_these_energies": {"favours_the_defect": "most", "chemical_potentials_from_elements_at_0_K_eV": {"Er": -1.95, "Sr": -1.17}, "in_equilibrium_with": ["solid Sr₄Al₁₄O₂₅ from the Materials Project", "solid SrAl₄ from the Materials Project", "solid Er₃Al₅O₁₂ from the Materials Project"]}, "unpaired_electrons_outside_4f_shells": {"+1": 0, "0": 1}}, "structure": {"cell": {"a": 4.883, "b": 21.936, "c": 8.404}, "sites": [["Sr", "4g", 0.0392, 0.1545, 0], ["Sr", "4g", 0.3818, 0.6386, 0], ["Al", "2a", 0, 0, 0], ["Al", "2c", 0, 0.5, 0], ["Al", "4e", 0, 0, 0.3331], ["Al", "8h", 0.0085, 0.4256, 0.321], ["Al", "8h", 0.1191, 0.286, 0.2054], ["O", "4g", 0.062, 0.2966, 0], ["O", "4g", 0.3294, 0.4551, 0], ["O", "4g", 0.3267, 0.0558, 0], ["O", "8h", 0.0033, 0.6537, 0.3187], ["O", "8h", 0.0246, 0.7843, 0.2629], ["O", "8h", 0.1504, 0.9513, 0.163], ["O", "8h", 0.1773, 0.5482, 0.1583]], "relaxed_in": "r²SCAN", "starting_structure": "a measured one from the Crystallography Open Database"}, "ground_state": {"method": "r²SCAN", "program": "our DFT code", "energy_above_hull_meV_per_atom": 0, "magnetic_order": "none"}, "notes_on_the_results": {"notes": ["Charges from +1 to −1 were calculated, in a supercell of 152 atoms whose images lie 9.7 Å apart. There, at one mean-value k-point, away from Γ, VASP relaxed 35 defect structures with PBEsol, and then, with r²SCAN, the best at each charge that the defect held. A relaxation stops, often at its first step in the second functional, once it is predicted to gain under 4 meV more in the first or 8 meV in the second, and that gain is counted. One that runs out of steps may have up to 50 meV left. The size correction (after Kumagai and Oba) uses a static permittivity of 9.9 to 11.2 by axis. Each of two sites of Sr had its own search through the charges. The numbers here are for the site Sr1, on which the defect costs least in r²SCAN, to within 0.05 eV, at a charge of 0.", "Aligned by the mean electrostatic potential, HSE06's valence-band top lies 0.83 eV below r²SCAN's, and its conduction-band bottom 0.16 eV above r²SCAN's, whose gap is 4.95 eV with the supercell's settings. Unless it is said below, a deep level stays put while those edges move, so its depth changes by that edge's shift.", "With r²SCAN, VASP also relaxed the states that are stable or nearly so in a larger supercell, of 304 atoms whose images lie 12.9 Å apart, and corrected them likewise. That changed their energies by −0.10 eV at +1 and −0.06 eV at 0 with the electron trapped. The results include those changes, while the structures, the relaxation that follows a capture and any other state's energy are the first cell's. Counting from the valence-band top, the first cell alone gave (+1/0) at 4.70 eV. Not all of that is settled. A still larger cell might move the formation energy by up to as much again, either way.", "It isn't known whether the defect can turn negative.", "At a charge of +1, it has 7 O at 2.28 to 2.74 Å, where Sr had 10 O at 2.58 to 3.12 Å (of which 3 O are now 3.41 to 3.48 Å away), and lies 0.3 Å off the site. At a charge of 0 the defect has the localised electron. 75% of its orbital is on one Er. The Er's 7 bonds to O, of 2.28 to 2.74 Å, change by between −0.04 and +0.52 Å. The Er moves 0.42 Å relative to those neighbours.", "At a charge of −1 it or the atoms near it can rearrange, but the best such structure that was found misses being stable by 0.63 eV where it comes nearest: it has 5 O at 2.27 to 2.54 Å, where Sr had 10 O at 2.58 to 3.12 Å (of which 5 O are now 3.40 to 3.83 Å away), and lies 0.6 Å off the site.", "The following capture's numbers are only for information, and aren't settled, since the energy of one of its two charges isn't. At a charge of 0 the defect can capture a hole from the valence-band top, which frees 4.74 eV. The atoms then move, by 5.5 amu^½ Å in mass-weighted distance, and give 1.21 eV to phonons, so the emission peaks at 3.53 eV. Of that relaxation, 0.26 eV is the correction for the cell's size, mostly for the ions' polarisation beyond it. The motion and its forces are only those within the cell. By the forces that set off that motion, the phonons' mean energy is 65 meV, and so the Huang–Rhys factor is 19. That makes the band 0.66 eV wide at half its height in the cold, and 0.72 eV at 300 K. The two states' parabolas cross 2.6 eV up, which is the classical barrier to capture without light. Any error in HSE06's gap passes into these energies.", "The levels on the other site are only for information, and are from r²SCAN's energies in the first supercell, counted from HSE06's valence-band top. On Sr2 it costs 0.42 eV less in mid-gap, and has (+1/0) at 5.17 eV.", "At a charge of 0 the electron settles deeply on Er, whose empty d levels r²SCAN may put far too low, so that charge's energy and levels aren't settled.", "These numbers aren't settled, and are only for information. With the Fermi level at the valence-band top, the formation energy came out at 2.11 eV at a charge of 0. A localised carrier's energy is from an orbital of the distorted cell without it, and moves with its band edge from r²SCAN to HSE06. Counted from the valence-band top, the runs put the level (+1/0) at 4.74 eV.", "O₂ is taken as no richer than at 1000 K and 1 bar, and all else is at 0 K. With the Fermi level less than 2.63 eV above the valence-band top its energy is below zero, so it would form until it had pushed the Fermi level back."]}, "run_times": {"this_property": ["Our DFT code, r²SCAN single point (76 atoms, 12 k-points): 35 s on 4 vCPUs (Intel Xeon 6975P-C).", "Our DFT code, HSE06 single point with band energies (76 atoms, 8 k-points, bands at 4 k-points): 5.3 min on 32 vCPUs (AMD EPYC).", "Our DFT code, r²SCAN single point with band energies (76 atoms, 24 k-points, bands at 4 k-points): 20 s on 16 vCPUs (AMD EPYC).", "Our DFT code, r²SCAN DFPT Γ-point phonons, permittivity and Born charges with their ground state (76 atoms, 12 k-points, further k-points of its own for the field's response): 8.7 min on 16 vCPUs (AMD EPYC).", "pydefect, finite-size charge corrections, 51 runs: 2 to 9 s each on 4 vCPUs, summing to 2.3 min.", "Its runs, timed or not, include those on the perfect crystal, and any on an element, but not those behind its hull of competing phases."]}}